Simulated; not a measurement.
{"title": "Ni dissolved in MoSi₂", "series": ["Guests in MoSi₂, between the sites", "Guests in MoSi₂, on the Mo site", "Guests in MoSi₂, on the Si site", "Ni in silicides, between the sites", "Ni in silicides, on a metal's site", "Ni in silicides, on a non-metal's site"], "method": "Plane-wave PAW DFT in our DFT code, in a neutral periodic cell of the ideal crystal, of fixed size, at 0 K, with no zero-point energy or spin–orbit coupling. The learned potential PET-OMat-S 1.0 proposed starting structures, and gives none of the values. r²SCAN relaxed them with quicker settings: a 2×2×2 k-mesh, a smearing of 0.2 eV, coarser grids, larger cores for a host's late metals, and plane waves that fade out around 390 eV. r²SCAN's energies are single points at those structures, on a 5×5×5 mesh (interpolated from a coarser one) with that cutoff at 510 eV and a search for lower electronic and magnetic states, and are extrapolated from a smearing of 0.1 eV to none. PBEsol, RPBE and optB86b-vdW gave single points on the coarse mesh, with spin only where r²SCAN has moments and with those structures stretched to each one's own lattice, and take r²SCAN's correction for the mesh.", "definitions": "A solution energy is that of putting one guest atom in the crystal, and is positive where that costs energy. The guest comes from face-centred cubic Ni, whose atoms' moments, in μB, are 0.7 in r²SCAN, 0.6 in PBEsol, 0.7 in RPBE and 0.6 in optB86b-vdW. A removed host atom goes to a reservoir at either of two limits. Each is where the host meets that pure element (body-centred cubic Mo; diamond-cubic Si) or, if that comes first, where the other element's vacancies cost nothing. Each method has its own limits, which are named as in r²SCAN. These are outer bounds, which ignore antisites, the host's other compounds and any that the guest would form. A relaxation volume is by how much the defect would swell the crystal at a fixed shape (which the bulk modulus also assumes), from the cell's pressure. The strain energy is roughly what that swelling would take off the solution energy, and hasn't been taken off. A route's highest saddle includes the making of any vacancy, and so is its activation energy in equilibrium, along its easiest direction. Routes and sites that aren't listed aren't compared, and may be lower.", "known_errors": "These solution energies haven't been checked against measurements. Interstitials' barriers in compounds haven't been checked against measurements. In compounds, activation energies were on average 51% off the measured ones, and 9 of 10 were too high. That misses our mark for the values. In tests, a final mesh 1.6 times as dense moved 9 solution energies by 0.03 eV on average (0.9% of their size, and 0.06 eV at most). Cells of twice the size moved 15 solution energies by 0.05 eV on average (1.4% of their size, and 0.19 eV at most). VASP in our DFT code's place moved 9 solution energies by 0.01 eV on average (0.3% of their size, and 0.03 eV at most).", "doubts": ["Some of these results are doubtful; see the notes after them."], "host": {"name": "MoSi₂", "structure": "tetragonal MoSi₂ type", "space_group": "I4/mmm (139)", "r²SCAN lattice constants, Å": [3.202, 3.202, 7.819], "r²SCAN bulk modulus, GPa": 219, "supercell": "192 sites, at least 15.01 Å from their images", "formation energy, eV per atom": {"r²SCAN": -0.47, "PBEsol": -0.6, "RPBE": -0.46, "optB86b-vdW": -0.46}, "r²SCAN mean Bader charges, e": {"Mo": 0.15, "Si": -0.08}, "r²SCAN chemical potentials, in eV from the pure elements'": {"Mo-rich": {"Mo": 0.0, "Si": -0.71}, "Si-rich": {"Mo": -1.41, "Si": 0.0}}}, "sites": {"on the Mo site": {"solution energy, eV": {"against pure Mo": {"r²SCAN": 2.38, "PBEsol": 2.12, "RPBE": 2.03, "optB86b-vdW": 2.07}, "Mo-rich": {"r²SCAN": 2.38, "PBEsol": 2.12, "RPBE": 2.03, "optB86b-vdW": 2.07}, "Si-rich": {"r²SCAN": 0.97, "PBEsol": 0.32, "RPBE": 0.65, "optB86b-vdW": 0.69}}, "in r²SCAN": {"guest's nearest atoms' distances, Å": {"Si": [2.57, 2.57, 2.57, 2.57, 2.64, 2.64], "Mo": [3.21, 3.22, 3.22, 3.22]}, "guest's Bader charge, e": -0.16, "guest's Bader volume, Å³": 11.7, "guest's moment, μB": 0.0, "relaxation volume, Å³": -2.5, "those distances in the perfect crystal, Å": {"Si": [2.6, 2.6, 2.6, 2.6, 2.6, 2.6, 2.6, 2.6, 2.62, 2.62], "Mo": [3.2, 3.2, 3.2, 3.2]}, "guest's distance from the site, Å": 0.0, "largest move of a host atom, Å": 0.03, "strain energy of the fixed cell, eV": 0.0, "atoms around the guest (x y z from it, Å)": "Si -1.58 1.58 1.27; Si -1.58 1.58 -1.27; Si -1.58 -1.59 1.27; Si -1.58 -1.59 -1.27; Si 1.59 1.59 -1.27; Si 1.59 1.59 1.27; Si 1.59 -1.59 1.27; Si 1.59 -1.59 -1.27; Si 0.00 0.00 -2.64; Si 0.00 0.00 2.64; Mo -3.21 0.00 0.00; Mo 0.00 3.22 0.00; Mo 0.00 -3.22 0.00; Mo 3.22 0.00 0.00"}}, "on the Si site": {"in r²SCAN": {"guest's nearest atoms' distances, Å": {"Si": [2.45, 2.45, 2.45, 2.45, 2.52, 3.17, 3.17, 3.17, 3.17], "Mo": [2.66, 2.7, 2.7, 2.7, 2.7]}, "guest's Bader charge, e": -0.28, "guest's Bader volume, Å³": 11.3, "guest's moment, μB": 0.51, "relaxation volume, Å³": -0.2, "those distances in the perfect crystal, Å": {"Si": [2.63, 2.63, 2.63, 2.63, 3.2, 3.2, 3.2, 3.2], "Mo": [2.6, 2.6, 2.6, 2.6, 2.62]}, "guest's distance from the site, Å": 0.07, "largest move of a host atom, Å": 0.15, "strain energy of the fixed cell, eV": 0.0, "atoms around the guest (x y z from it, Å)": "Si 1.50 1.50 1.22; Si -1.50 -1.50 1.22; Si -1.50 1.50 1.22; Si 1.50 -1.50 1.22; Si 0.00 0.00 -2.52; Mo 0.00 0.00 2.66; Mo 1.64 -1.64 -1.39; Mo -1.64 1.64 -1.39; Mo 1.64 1.64 -1.39; Mo -1.64 -1.64 -1.39; Si 3.17 0.00 -0.08; Si 0.00 3.17 -0.08; Si 0.00 -3.17 -0.08; Si -3.17 0.00 -0.08"}}, "added, as an interstitial": {"solution energy, eV": {"r²SCAN": 1.68, "PBEsol": 1.7, "RPBE": 1.7, "optB86b-vdW": 1.56}, "agreement": "r²SCAN, PBEsol, RPBE and optB86b-vdW put it from 1.56 to 1.70 eV, a spread of 8% of r²SCAN's value.", "in r²SCAN": {"form": "The guest lies off the sites, 1.73 Å from the nearest.", "guest's nearest atoms' distances, Å": {"Si": [2.05, 2.05, 2.05, 2.05], "Mo": [2.59, 2.59, 2.59, 2.59]}, "guest's Bader charge, e": -2.28, "guest's Bader volume, Å³": 14.6, "guest's moment, μB": 0.0, "relaxation volume, Å³": 16.0, "strain energy of the fixed cell, eV": 0.07}}}, "notes_on_the_results": {"doubts": ["In r²SCAN the guest and a vacancy on the Si sites still repel by 0.54 eV when 4.52 Å apart. If that comes from the cell's size, that site's solution, binding and activation energies are off by up to as much.", "The route as an interstitial has doubts, which its own record lists.", "The route by Mo vacancies has doubts, which its own record lists.", "The route by Si vacancies has doubts, which its own record lists."]}, "run_times": ["r²SCAN relaxation of the perfect supercell, in our DFT code (192 atoms): 129 s on 16 vCPUs (AMD EPYC).", "r²SCAN single points at the full cutoff, on the fine mesh with a search for lower electronic states, and on the coarse mesh, in our DFT code, 6 runs (192 to 193 atoms): 938 to 1,218 s each on 32 vCPUs (AMD EPYC).", "single points in PBEsol, RPBE, optB86b-vdW, in our DFT code, 3 runs (192 to 193 atoms): 317 to 1,421 s each on 8 vCPUs (AMD EPYC, Intel Xeon).", "relaxations of a reference crystal or molecule in each functional, in our DFT code, 8 runs (1 to 8 atoms): 6 to 64 s each on 8 vCPUs (AMD EPYC).", "a search for single sites' forms with the learned potential PET-OMat-S 1.0, which only proposes structures, 2 runs (192 atoms): 144 to 189 s each on 4 vCPUs (AMD EPYC).", "r²SCAN relaxations of one site, in our DFT code, 2 runs (192 atoms): 571 to 777 s each on 8 vCPUs (Intel Xeon).", "single points in PBEsol, RPBE, optB86b-vdW, in our DFT code (192 atoms): 1,436 s on 16 vCPUs (Intel Xeon).", "a search for forms and paths with the learned potential PET-OMat-S 1.0, which only proposes structures (193 atoms): 645 s on 8 vCPUs (AMD EPYC).", "a stretch of the search for the lowest path, which is many r²SCAN relaxations and elastic bands, in our DFT code, 5 runs (193 atoms): 4 to 4,369 s each on 16 vCPUs (AMD EPYC, Intel Xeon).", "a search for forms and paths with the learned potential PET-MAD-S 1.6, which only proposes structures (193 atoms): 1,635 s on 8 vCPUs (AMD EPYC)."]}